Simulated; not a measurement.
{"material": "C2/m Hf₂Te(001) on Fm-3m NdSe(100)", "family": "joints between two conductors", "design": {"substrate": "NdSe", "film": "Hf2Te", "fit": 1}, "method": "One abrupt interface between two stoichiometric slabs in vacuum, at 0 K, with the film strained to the substrate. Indices are on the axes of each space group's standard setting. Each crystal was relaxed beforehand in r²SCAN+rVV10 in VASP. The learned potential PET-MAD ranked its faces and endings, and with D3 chose the arrangement, and but for magnetic metals and some other magnets set the film's thinning and inner displacements and each slab's far face, which DFT holds as they are. r²SCAN+rVV10 in our DFT code (PAW, 480 eV, dipole correction) relaxed up to 6 Å on each side of the interface, and the same atoms of each slab alone, for up to three pairs of endings. The values are those of the pair with the highest work of separation less the cost of its two cuts, which is the potential's less what the bare slabs gain in DFT.", "check_against_measurements": {"summary": "The works were compared with published values for 30 pairs. The 6 pairs of solid elements, whose values rest on estimated surface energies, were 0.27 J/m² off (root mean square), but the 24 of a metal on a carbide, nitride or boride, mostly measured as liquid drops and then raised by 28% (the median by which the solid metals' calculated surface energies exceed their liquids' measured surface tensions), were 1.3 J/m² too high on average, and their differences hardly beat predicting none (1.15 against 1.26 J/m²). The work functions of 41 faces, nearly all of elements, were 0.31 eV off, and 0.11 eV too low on average. Works between other compounds, and the distance, are unchecked. About a fifth of the library was added after this comparison: most of its magnets, ordered alloys and semimetals, every crystal of over 24 atoms, and those with Pr, Nd or a noble gas.", "properties": {"work of separation": {"bar": "missed, with an error in a change of 1.18 J/m², against a bar of 0.45 and 1.44 for predicting no change", "least_change_taken_as_resolved": "1.45 J/m²"}, "contact potential": {"bar": "missed, with an error in a change of 0.41 eV, against a bar of 0.30 and 0.82 for predicting no change", "least_change_taken_as_resolved": "0.45 eV"}}}, "warnings": ["The 4f electrons of Nd are held in the core, as for a trivalent atom, by pslibrary's PAW files with an added f projector that was set by agreement with VASP.", "Nothing tests how far the two crystals would react in time, or whether this interface could be grown. Other faces, endings or oxygen contents can give very different values."], "substrate": {"formula": "NdSe", "space_group": "Fm-3m", "lattice_lengths_A": [5.956, 5.956, 5.956], "face": "(100)", "cells_in_the_ending": 1, "outer_planes_before_relaxing": "NdSe, NdSe at 3.0 Å", "on_the_relaxed_bare_face": "each element's outermost atom lies at a depth of 0.0 Å for Se and 0.4 Å for Nd", "bare_work_function_eV": 2.49}, "film": {"formula": "Hf2Te", "space_group": "C2/m", "lattice_lengths_A": [15.157, 3.735, 10.036], "face": "(001)", "cells_in_the_ending": 1, "outer_planes_before_relaxing": "HfTe, Te at 0.7 Å, Hf at 2.2 Å, Hf at 2.6 Å", "on_the_relaxed_bare_face": "each element's outermost atom lies at a depth of 0.0 Å for Te and 0.4 Å for Hf", "note": "The lattice lengths are the unstrained crystal's, and the bare levels the strained film's.", "bare_work_function_eV": 3.46}, "fit": "5 cells of Hf₂Te(001) on 8 of NdSe(100), with [1-30] along [01-3], in 141.9 Å² and 184 atoms; the film is strained by +0.9% and −0.6% in the plane and −0.3% along its normal", "values": {"work_of_separation_J_per_m2": 0.95, "shortest_distance_across_A": 2.93, "contact_potential_eV": 0.97}, "standard_errors": {}, "definitions": {"work_of_separation_J_per_m2": "The energy to part the interface into two relaxed slabs, with the film still strained.", "shortest_distance_across_A": "The shortest distance between an atom of the substrate and one of the film.", "contact_potential_eV": "The film's work function less the substrate's, on the bare faces that join."}, "search": ["the learned potential PET-MAD, with D3's dispersion, relaxed 32 placings, and has a work of separation of 0.99 J/m² for this one", "NdSe ends, before relaxing and in one cell of its face, in NdSe, NdSe at 3.0 Å", "Hf₂Te ends, before relaxing and in one cell of its face, in HfTe, Te at 0.7 Å, Hf at 2.2 Å, Hf at 2.6 Å", "the potential has no spin, and was given La in place of Nd"], "other_endings": [], "bonding": "shortest distance across 2.93 Å (Hf–Se, the film's atom first); contacts within 1.17 times their covalent radii and 0.7 Å of both atoms' shortest: Hf–Se 2.8 per nm² at 2.93–3.08 Å, Te–Nd 8.5 per nm² at 3.06–3.80 Å, Hf–Nd 5.6 per nm² at 3.22–3.76 Å", "structure": {"cell_A": [[4.212, 8.423, 0.0], [-12.635, 8.423, 0.0], [0.0, 0.0, 43.2]], "symbols": "Nd Se Nd Se Nd Se Nd Se Nd Se Nd Se Nd Se Nd Se Nd Se Nd Se Nd Se Nd Se Nd Se Nd Se Nd Se Nd Se Nd Se Nd Se Nd Se Nd Se Nd Se Nd Se Nd Se Nd Se Nd Se Nd Se Nd Se Nd Se Nd Se Nd Se Nd Se Nd Se Hf Te Te Hf Hf Hf Hf Hf Hf Te Te Hf Hf Te Te Hf Hf Hf Hf Hf Hf Te Te Hf Hf Te Te Hf Hf Hf Hf Hf Hf Te Te Hf Hf Te Te Hf Hf Hf Hf Hf Hf Te Te Hf Hf Te Te Hf Hf Hf Hf Hf Hf Te Te Hf Hf Te Te Hf Hf Hf Hf Hf Hf Te Te Hf Hf Te Te Hf Hf Hf Hf Hf Hf Te Te Hf Hf Te Te Hf Hf Hf Hf Hf Hf Te Te Hf Hf Te Te Hf Hf Hf Hf Hf Hf Te Te Hf Hf Te Te Hf Hf Hf Hf Hf Hf Te Te Hf", "substrate_atoms": 64, "positions_from_the_learned_potential_A": [[-6.32, 10.54, 7.08], [-8.42, 8.43, 6.76], [-8.42, 8.43, 9.95], [-6.32, 10.53, 9.99], [-6.32, 10.53, 12.92], [-8.41, 8.43, 13.16], [-8.28, 8.5, 16.58], [-6.35, 10.59, 15.82], [-6.32, 14.75, 7.08], [-8.42, 12.64, 6.76], [-8.42, 12.64, 9.95], [-6.32, 14.74, 9.99], [-6.3, 14.77, 13.02], [-8.4, 12.66, 13.05], [-8.42, 12.72, 16.08], [-6.23, 14.9, 16.14], [-2.11, 6.32, 7.08], [-4.21, 4.22, 6.76], [-4.21, 4.21, 9.95], [-2.11, 6.32, 9.99], [-2.11, 6.29, 13.0], [-4.24, 4.19, 13.15], [-4.17, 4.18, 16.73], [-2.07, 6.21, 16.06], [-2.11, 10.54, 7.08], [-4.21, 8.43, 6.76], [-4.21, 8.43, 9.95], [-2.11, 10.53, 9.99], [-2.12, 10.51, 13.04], [-4.22, 8.4, 13.06], [-4.26, 8.32, 16.12], [-2.13, 10.45, 16.23], [-6.32, 6.32, 7.08], [-4.21, 12.64, 6.76], [-4.21, 12.64, 9.95], [-6.32, 6.32, 9.99], [-6.32, 6.3, 13.0], [-4.21, 12.63, 13.17], [-4.26, 12.61, 16.39], [-6.34, 6.22, 16.0], [-10.53, 10.54, 7.08], [-0.0, 0.01, 6.76], [-0.0, 0.0, 9.95], [-10.53, 10.53, 9.99], [-10.52, 10.54, 13.02], [-12.62, 8.44, 12.98], [-12.6, 8.49, 15.98], [-10.48, 10.57, 16.2], [2.1, 6.32, 7.08], [-0.0, 4.22, 6.76], [-0.0, 4.21, 9.95], [2.11, 6.32, 9.99], [2.1, 6.32, 12.96], [-0.0, 4.2, 13.07], [0.01, 4.16, 16.21], [2.12, 6.34, 15.96], [-2.11, 2.11, 7.08], [-0.0, 8.43, 6.76], [-0.0, 8.43, 9.95], [-2.11, 2.11, 9.99], [-2.13, 2.1, 12.92], [-0.02, 8.41, 13.07], [-0.04, 8.36, 16.17], [-2.21, 2.06, 15.84], [-5.94, 13.81, 36.06], [-9.11, 8.02, 36.44], [-8.7, 14.53, 35.79], [-7.63, 6.66, 34.22], [-10.67, 7.24, 33.81], [-7.79, 12.87, 33.46], [-8.38, 8.42, 31.87], [-5.5, 14.05, 31.51], [-8.55, 14.57, 31.12], [-7.49, 6.72, 29.6], [-7.1, 13.23, 28.99], [-10.2, 7.47, 28.94], [-6.0, 13.75, 26.37], [-9.11, 7.99, 26.33], [-8.71, 14.5, 25.71], [-7.66, 6.65, 24.2], [-10.71, 7.19, 23.81], [-7.82, 12.81, 23.45], [-8.43, 8.31, 21.89], [-5.59, 13.99, 21.52], [-8.64, 14.52, 21.14], [-7.57, 6.69, 19.54], [-7.18, 13.0, 19.03], [-10.37, 7.23, 18.99], [-4.25, 10.44, 36.06], [-3.21, 13.07, 36.44], [-7.02, 11.16, 35.79], [-1.73, 11.72, 34.22], [-4.77, 12.29, 33.81], [-6.11, 9.5, 33.46], [-6.7, 5.05, 31.87], [-3.81, 10.68, 31.51], [-6.87, 11.2, 31.12], [-1.6, 11.78, 29.6], [-5.41, 9.87, 28.99], [-4.31, 12.53, 28.94], [-4.32, 10.38, 26.37], [-3.21, 13.04, 26.33], [-7.03, 11.13, 25.71], [-1.76, 11.71, 24.2], [-4.81, 12.24, 23.81], [-6.14, 9.44, 23.45], [-6.74, 5.0, 21.87], [-3.82, 10.57, 21.51], [-6.9, 11.11, 21.18], [-1.51, 11.89, 19.58], [-5.43, 9.77, 18.97], [-4.36, 12.42, 19.37], [-2.57, 7.07, 36.06], [-1.53, 9.7, 36.44], [-5.33, 7.79, 35.79], [-0.05, 8.35, 34.22], [-3.09, 8.92, 33.81], [-4.42, 6.14, 33.46], [-0.8, 10.1, 31.87], [-2.13, 7.31, 31.51], [-5.18, 7.83, 31.12], [0.09, 8.41, 29.6], [-3.73, 6.5, 28.99], [-2.62, 9.16, 28.94], [-2.63, 7.01, 26.37], [-1.52, 9.67, 26.33], [-5.34, 7.76, 25.71], [-0.08, 8.34, 24.2], [-3.13, 8.87, 23.81], [-4.45, 6.07, 23.45], [-0.81, 10.08, 21.83], [-2.15, 7.33, 21.44], [-5.26, 7.82, 21.19], [0.13, 8.48, 19.49], [-3.86, 6.64, 18.99], [-2.6, 9.32, 18.98], [-0.88, 3.7, 36.06], [0.16, 6.33, 36.44], [-3.65, 4.42, 35.79], [1.64, 4.98, 34.22], [-1.41, 5.55, 33.81], [-2.74, 2.77, 33.46], [0.88, 6.73, 31.87], [-0.44, 3.94, 31.51], [-3.5, 4.46, 31.12], [1.77, 5.04, 29.6], [-2.04, 3.13, 28.99], [-0.94, 5.79, 28.94], [-0.95, 3.64, 26.37], [0.16, 6.3, 26.33], [-3.66, 4.39, 25.71], [1.61, 4.97, 24.2], [-1.44, 5.5, 23.81], [-2.77, 2.7, 23.45], [0.85, 6.69, 21.81], [-0.44, 3.9, 21.51], [-3.44, 4.52, 21.14], [1.65, 4.96, 19.45], [-1.88, 3.19, 18.97], [-1.12, 5.96, 18.97], [-11.83, 8.75, 36.06], [-10.79, 11.39, 36.44], [2.25, 9.47, 35.79], [-9.31, 10.03, 34.22], [0.28, 2.18, 33.81], [3.16, 7.82, 33.46], [-10.07, 11.79, 31.87], [-11.39, 8.99, 31.51], [2.4, 9.51, 31.12], [-9.18, 10.09, 29.6], [3.85, 8.18, 28.99], [0.75, 2.42, 28.94], [-11.9, 8.69, 26.37], [-10.79, 11.36, 26.33], [2.24, 9.44, 25.71], [-9.34, 10.02, 24.2], [0.24, 2.13, 23.81], [3.13, 7.76, 23.45], [-10.1, 11.68, 21.8], [-11.42, 8.9, 21.45], [2.4, 9.55, 21.15], [-9.13, 9.9, 19.55], [3.74, 8.08, 19.02], [0.85, 2.19, 18.99]], "relaxed_positions_A": [[-6.32, 10.54, 7.08], [-8.42, 8.43, 6.76], [-8.42, 8.43, 9.95], [-6.32, 10.53, 9.99], [-6.32, 10.53, 12.85], [-8.42, 8.43, 13.06], [-8.4, 8.48, 16.19], [-6.35, 10.56, 15.73], [-6.32, 14.75, 7.08], [-8.42, 12.64, 6.76], [-8.42, 12.64, 9.95], [-6.32, 14.74, 9.99], [-6.31, 14.76, 12.97], [-8.42, 12.65, 12.96], [-8.41, 12.69, 15.92], [-6.29, 14.85, 15.95], [-2.11, 6.32, 7.08], [-4.21, 4.22, 6.76], [-4.21, 4.21, 9.95], [-2.11, 6.32, 9.99], [-2.1, 6.28, 12.93], [-4.24, 4.2, 13.09], [-4.18, 4.2, 16.59], [-2.13, 6.2, 15.87], [-2.11, 10.54, 7.08], [-4.21, 8.43, 6.76], [-4.21, 8.43, 9.95], [-2.11, 10.53, 9.99], [-2.11, 10.5, 12.98], [-4.21, 8.41, 13.02], [-4.28, 8.34, 16.1], [-2.13, 10.45, 16.05], [-6.32, 6.32, 7.08], [-4.21, 12.64, 6.76], [-4.21, 12.64, 9.95], [-6.32, 6.32, 9.99], [-6.31, 6.31, 12.91], [-4.21, 12.63, 12.97], [-4.25, 12.64, 15.94], [-6.34, 6.24, 15.86], [-10.53, 10.54, 7.08], [-0.0, 0.01, 6.76], [-0.0, 0.0, 9.95], [-10.53, 10.53, 9.99], [-10.55, 10.55, 12.99], [-12.64, 8.43, 12.92], [-12.6, 8.5, 15.87], [-10.51, 10.6, 16.02], [2.1, 6.32, 7.08], [-0.0, 4.22, 6.76], [-0.0, 4.21, 9.95], [2.11, 6.32, 9.99], [2.09, 6.33, 12.9], [-0.01, 4.2, 13.02], [0.0, 4.19, 16.15], [2.14, 6.32, 15.83], [-2.11, 2.11, 7.08], [-0.0, 8.43, 6.76], [-0.0, 8.43, 9.95], [-2.11, 2.11, 9.99], [-2.14, 2.1, 12.87], [-0.02, 8.41, 13.02], [-0.07, 8.32, 16.13], [-2.22, 2.05, 15.73], [-5.87, 13.85, 35.92], [-9.04, 8.06, 36.3], [-8.64, 14.57, 35.65], [-7.56, 6.71, 34.08], [-10.6, 7.28, 33.66], [-7.72, 12.92, 33.32], [-8.31, 8.46, 31.72], [-5.43, 14.09, 31.37], [-8.49, 14.61, 30.98], [-7.43, 6.77, 29.46], [-7.03, 13.28, 28.84], [-10.14, 7.52, 28.8], [-5.93, 13.79, 26.23], [-9.04, 8.03, 26.19], [-8.64, 14.54, 25.57], [-7.59, 6.7, 24.06], [-10.64, 7.23, 23.67], [-7.75, 12.86, 23.31], [-8.39, 8.35, 21.73], [-5.53, 14.0, 21.36], [-8.62, 14.54, 21.0], [-7.49, 6.77, 19.46], [-7.29, 13.03, 18.9], [-10.23, 7.18, 18.76], [-4.18, 10.49, 35.92], [-3.14, 13.12, 36.3], [-6.95, 11.2, 35.65], [-1.66, 11.76, 34.08], [-4.71, 12.34, 33.66], [-6.04, 9.55, 33.32], [-6.63, 5.09, 31.72], [-3.74, 10.72, 31.37], [-6.8, 11.24, 30.98], [-1.53, 11.82, 29.46], [-5.35, 9.91, 28.84], [-4.24, 12.57, 28.8], [-4.25, 10.42, 26.23], [-3.14, 13.09, 26.19], [-6.96, 11.17, 25.57], [-1.69, 11.75, 24.06], [-4.75, 12.29, 23.67], [-6.07, 9.49, 23.31], [-6.71, 5.03, 21.72], [-3.78, 10.61, 21.36], [-6.86, 11.14, 21.02], [-1.55, 11.87, 19.44], [-5.33, 9.83, 18.86], [-4.41, 12.59, 19.15], [-2.5, 7.12, 35.92], [-1.46, 9.75, 36.3], [-5.27, 7.83, 35.65], [0.02, 8.39, 34.08], [-3.02, 8.97, 33.66], [-4.36, 6.18, 33.32], [-0.73, 10.15, 31.72], [-2.06, 7.35, 31.37], [-5.12, 7.87, 30.98], [0.15, 8.45, 29.46], [-3.66, 6.54, 28.84], [-2.56, 9.2, 28.8], [-2.56, 7.05, 26.23], [-1.46, 9.72, 26.19], [-5.27, 7.8, 25.57], [-0.01, 8.38, 24.06], [-3.06, 8.92, 23.67], [-4.38, 6.12, 23.31], [-0.77, 10.1, 21.69], [-2.1, 7.37, 21.29], [-5.2, 7.89, 21.05], [0.24, 8.53, 19.38], [-3.9, 6.59, 18.86], [-2.51, 9.22, 18.84], [-0.81, 3.75, 35.92], [0.23, 6.38, 36.3], [-3.58, 4.46, 35.65], [1.7, 5.02, 34.08], [-1.34, 5.6, 33.66], [-2.67, 2.81, 33.32], [0.95, 6.78, 31.72], [-0.37, 3.98, 31.37], [-3.43, 4.51, 30.98], [1.84, 5.08, 29.46], [-1.98, 3.17, 28.84], [-0.87, 5.84, 28.8], [-0.88, 3.68, 26.23], [0.23, 6.35, 26.19], [-3.59, 4.43, 25.57], [1.68, 5.01, 24.06], [-1.38, 5.55, 23.67], [-2.7, 2.75, 23.31], [0.87, 6.71, 21.65], [-0.43, 3.94, 21.34], [-3.42, 4.54, 21.0], [1.58, 4.99, 19.29], [-1.83, 3.27, 18.8], [-1.13, 6.14, 18.69], [-11.76, 8.8, 35.92], [-10.72, 11.43, 36.3], [2.32, 9.52, 35.65], [-9.25, 10.08, 34.08], [0.35, 2.23, 33.66], [3.23, 7.87, 33.32], [-10.0, 11.83, 31.72], [-11.32, 9.04, 31.37], [2.46, 9.56, 30.98], [-9.11, 10.14, 29.46], [3.92, 8.23, 28.84], [0.81, 2.47, 28.8], [-11.83, 8.74, 26.23], [-10.72, 11.4, 26.19], [2.31, 9.49, 25.57], [-9.27, 10.07, 24.06], [0.31, 2.18, 23.67], [3.2, 7.8, 23.31], [-10.1, 11.71, 21.63], [-11.37, 8.92, 21.29], [2.48, 9.6, 21.0], [-9.08, 9.9, 19.35], [3.81, 8.09, 18.87], [0.91, 2.19, 18.76]], "largest_force_eV_per_A": 0.076}, "run_times": ["structure search with the learned potential PET-MAD and D3 (184 atoms): 187 s on 16 vCPUs (Intel Xeon).", "r²SCAN+rVV10 relaxation of a slab in our DFT code, 4 runs (64 to 184 atoms): 38 to 3,611 s each on 16 vCPUs (AMD EPYC, Intel Xeon).", "r²SCAN+rVV10 single point of a slab in our DFT code (184 atoms): 694 s on 60 vCPUs (AMD EPYC).", "r²SCAN+rVV10 single point of a slab in our DFT code, 2 runs (64 to 120 atoms): 21 to 278 s each on 16 vCPUs (AMD EPYC).", "r²SCAN+rVV10 single point of a slab in our DFT code, with no result as it stopped with an error, 2 runs: 516 to 551 s each on 16 vCPUs (AMD EPYC)."]}